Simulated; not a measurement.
{"formula": "Sr2PtGa7", "space_group": "P-4m2", "property": "relaxed structure and formation energy", "method": {"name": "r²SCAN", "program": "dft", "known_error": "On alloys and other crystals with few anions or none in our tests, it missed measured formation enthalpies by 0.05 eV per atom and volumes by 1.5% on average. Its competing phases and elements may have used any of our builds. Put on one zero, their energies agreed within 0.13 meV per atom in nine of ten, but about one magnetic run in fifty ended in another state."}, "notes": ["A learned potential took the relaxation's first steps, and DFT finished it. No distortion of lower symmetry was looked for, except any that an order of spins or orbitals brings, so the crystal may be unstable against one.", "The values with spin–orbit coupling rest on a further run, with no atom moved. All the others leave it out.", "The hull is built from a list of measured and predicted phases of these elements, in the same method. Most of those were relaxed by a learned potential and then loosely by DFT, which in a few left the potential's cell as it was.", "In our tests the cohesive energies of 22 transition metals missed by 0.4 eV per atom on average, and a compound carries its elements' errors in proportion.", "The states at the Fermi level are averaged over about 0.1 eV.", "A label such as Ga1 counts that element's sites, in the structure's order.", "The formation energy is relative to fcc Sr (ferromagnetic in r²SCAN, unlike the real metal; the moments lower that metal by about 8 meV per Sr atom), fcc Pt and α-Ga.", "Our list of phases has no other structure of this formula, so none was compared."], "structure": {"cell": {"a": 4.352, "c": 10.796}, "sites": [["Sr", "2g", 0, 0.5, 0.2457], ["Pt", "1a", 0, 0, 0], ["Ga", "1b", 0.5, 0.5, 0], ["Ga", "1c", 0.5, 0.5, 0.5], ["Ga", "1d", 0, 0, 0.5], ["Ga", "2g", 0, 0.5, 0.6358], ["Ga", "2g", 0, 0.5, 0.8734]], "relaxed_in": "r²SCAN", "before_relaxation": {"source": "a calculated one from the Alexandria database", "space_group": "P-4m2", "cell": {"a": 4.437, "c": 10.789}, "sites": [["Sr", "2g", 0, 0.5, 0.244], ["Pt", "1a", 0, 0, 0], ["Ga", "1b", 0.5, 0.5, 0], ["Ga", "1c", 0.5, 0.5, 0.5], ["Ga", "1d", 0, 0, 0.5], ["Ga", "2g", 0, 0.5, 0.6363], ["Ga", "2g", 0, 0.5, 0.8755]]}}, "values": {"formation_energy_eV_per_atom": -0.573, "energy_above_hull_meV_per_atom": 47, "cohesive_energy_eV_per_atom": 3.49, "band_gap_eV": 0.0, "states_at_fermi_level_per_eV_per_atom": 0.33, "unenhanced_sommerfeld_coefficient_mJ_per_K2_per_mol_of_atoms": 0.79, "density_g_per_cm3": 6.97, "volume_Å3_per_atom": 20.45, "magnetic_order": "none", "formation_energy_with_spin_orbit_eV_per_atom": -0.566, "band_gap_with_spin_orbit_eV": 0.0, "states_at_fermi_level_with_spin_orbit_per_eV_per_atom": 0.34, "dimensions_of_bonding": 3, "is_polar": false, "nearest_neighbours_Å": {"Ga–Ga": 2.57, "Pt–Ga": 2.57, "Sr–Ga": 3.33}, "neighbours": {"Sr": "14 Ga at 3.33 to 3.50 Å and 2 Pt at 3.43 Å", "Pt": "8 Ga (4 at 2.57 and 4 at 3.08 Å) and 4 Sr at 3.43 Å [distorted cuboctahedron]", "Ga1": "4 Ga at 2.57 Å, 4 Pt at 3.08 Å and 4 Sr at 3.43 Å [distorted cuboctahedron]", "Ga2 and Ga3": "8 Ga (4 at 2.62 and 4 at 3.08 Å) and 4 Sr at 3.50 Å [distorted cuboctahedron]", "Ga4": "5 Ga (1 at 2.57 and 4 at 2.62 Å) and 4 Sr at 3.33 Å", "Ga5": "3 Ga at 2.57 Å, 2 Pt at 2.57 Å and 4 Sr at 3.34 Å"}, "lowest_mixture_of_other_formulas": [{"formula": "SrGa4", "space_group": "I4/mmm", "share_of_atoms": 0.5, "formation_energy_eV_per_atom": -0.479, "structure_is_from": "the Materials Project"}, {"formula": "SrPtGa3", "space_group": "Cmcm", "share_of_atoms": 0.5, "formation_energy_eV_per_atom": -0.761, "structure_is_by_analogy": true}], "energy_above_that_mixture_meV_per_atom": 47}, "notes_on_the_results": {"notes": ["The relaxed crystal is itself among the listed phases, one from Alexandria.", "No moments survive from a start with parallel spins."]}, "run_times": {"relaxation_and_ground_state": ["The learned potential PET-MAD, first guess at the structure, which DFT may not use (10 atoms): 16 s on 4 vCPUs (Intel Xeon).", "r²SCAN single point, 4 runs (10 atoms): from 15 s (192 k-points, spin-polarised, light settings) to 23 s (64 k-points, spin-polarised) on 4 vCPUs, summing to 72 s.", "r²SCAN relaxation, 2 runs (10 atoms, 5 steps): 32 s (432 k-points) and 38 s (196 k-points) on 4 vCPUs.", "r²SCAN single point with band energies (10 atoms, 256 k-points, bands at 121 k-points): 59 s on 4 vCPUs (Intel Xeon Platinum 8488C).", "r²SCAN single point with density of states (10 atoms, 147 k-points, 1,176-point k-mesh for the density of states): 19 s on 4 vCPUs (Intel Xeon 6975P-C).", "r²SCAN+SOC single point with density of states (10 atoms, 147 k-points, 1,176-point k-mesh for the density of states): 82 s on 4 vCPUs (AMD EPYC 9R45).", "Together these used 21 vCPU-minutes."]}}